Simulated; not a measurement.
{"formula": "TiVN2", "space_group": "P4/mmm", "property": "dilute substitutional solute", "of": {"solute": "Si"}, "method": {"name": "r²SCAN supercell, relaxed in a fixed cell and corrected for its strain", "program": "dft", "known_error": "In pure non-magnetic metals, plain r²SCAN missed 22 measured heats of solution by 0.13 eV on average and up to 0.5, 32 changes of volume by 0.6 Å³ and up to 3.8, with transition metals' the worst, and 18 bindings with a vacancy by 0.07 eV and up to 0.2, and all three heats at saturation were 0.3 to 0.7 eV too high; no compound was checked; no magnet was checked in this functional."}, "notes": ["One atom of Si took the place of one of V or Ti or N in an antiferromagnetic supercell of 96 atoms that repeats every 10.3 Å, and the atoms were relaxed in the fixed cell. Each of four unlike sites was calculated.", "No site between the atoms was calculated. Each relaxation kept its starting symmetry, so a lower form with less would have been missed. Zero-point motion and the entropy of vibrations are left out.", "An element's sites are numbered in the order in which the structure lists them.", "The remaining notes are on the crystal's structure and ground state.", "r²SCAN can give a metal moments that are too large, or that the real one lacks, and can choose the wrong order."], "caution": "The crystal's structure or ground state is in some doubt; see the notes after the results.", "structure": {"cell": {"a": 2.975, "c": 4.195}, "sites": [["Ti", "1a", 0, 0, 0], ["V", "1d", 0.5, 0.5, 0.5], ["N", "1b", 0, 0, 0.5], ["N", "1c", 0.5, 0.5, 0]], "relaxed_in": "r²SCAN", "starting_structure": "an ordered model of a disordered alloy, made by putting other elements into a structure from the Materials Project or the Crystallography Open Database and relaxing it with the learned potential PET-OMat"}, "values": {"replaces": "V", "heat_of_solution_from_its_element_eV": 0.36, "chemical_potential_of_the_replaced_atom_for_that_heat_from_its_element_eV": -1.68, "heat_of_solution_at_saturation_eV": 1.69, "change_of_volume_Å3_per_solute_atom": -1.8}, "ground_state": {"method": "r²SCAN", "program": "dft", "energy_above_hull_meV_per_atom": 25, "magnetic_order": "antiferromagnetic"}, "notes_on_the_results": {"notes": ["Its heat of solution on V is 0.36 eV, counted from Si (space group Fd-3m). That is for the growth of the host that favours the solute most, with a chemical potential, counted from the element at 0 K, of −1.68 eV for V, in equilibrium with N₂ gas at 1000 K and 1 bar and solid TiN from the Materials Project. It would be 0.45 eV on Ti, 4.42 eV on N1 and 4.86 eV on N2, in the growth that favours each. So those differences aren't site preferences. In a growth in which the host is poorest in V, the Si prefers the site of V to that of Ti by 0.09 eV. In a growth in which the host is poorest in Ti, the Si prefers the site of V to that of Ti by 0.09 eV. In a growth in which the host is poorest in N, the Si prefers the site of V to that of Ti by 0.09 eV. At saturation the heat on V is 1.69 eV, with chemical potentials, counted from the elements at 0 K, of −0.46 eV for Si and −0.81 eV for V, in equilibrium with solid TiN from the Materials Project, solid Si₃N₄ from the Materials Project and solid V₁₀Si₆N (structure by analogy). That heat depends on how stable solid V₁₀Si₆N really is, for which only a predicted structure was used. The higher that is, the less dissolves. The host lies 25 meV per atom above its competing phases, which set the chemical potentials. Its own atoms' are on average that much higher, and one element's may be several times that, which would shift the heats.", "Relaxing moves the nearest atoms: 6 N by 0.17 Å inwards on average. By the cell's stress and the host's bulk modulus, each atom of Si would shrink the crystal by 1.8 Å³, or 19% of a mean atom's volume. The Si itself has next to no moment. The cell has a net moment of 2.59 μB.", "The remaining notes are on the crystal's structure and ground state.", "In its magnetic order, a distortion strains the crystal by up to 0.3%, which is averaged out in the structure that is given."]}, "run_times": {"this_property": ["Choice of a supercell: 3 s on 16 vCPUs (AMD EPYC).", "r²SCAN single point, 7 runs (spin-polarised): from 13 s (8 atoms, 2,304 k-points) to 8.9 min (96 atoms, 192 k-points) on 16 vCPUs (AMD EPYC), summing to 28 min.", "r²SCAN relaxation in a fixed cell, 8 runs (96 atoms, 3×3×3 k-mesh, spin-polarised): from 1.9 min (4 steps) to 4.2 min (7 steps) on 16 vCPUs (AMD EPYC), summing to 22 min.", "Together these used 14 vCPU-hours.", "Its runs, timed or not, include those on the perfect crystal, but not any shared ones behind its elements' energies and its competing phases."]}}